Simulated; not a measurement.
{"formula": "IrIn2", "space_group": "Fddd", "property": "phonon-limited electrical resistivity", "method": {"name": "Harmonic phonons and their coupling to the electrons by linear response in PBEsol, with spin–orbit coupling, and then the Boltzmann equation, whose result our own script scales to the converged plasma energy", "program": "dft", "known_error": "In our tests on 16 heavy metals it gave 0.6 to 1.3 times the measured resistivities, and typically 0.85 times."}, "notes": ["The mesh of phonons stands for a supercell 12 Å wide. The electrons' smearing of 0.4 eV, with which the phonons were calculated, can hide a weak charge-density wave. For the sums over the Fermi surface, the phonons and their coupling were interpolated onto a much denser mesh.", "The resistivity that is given without an axis is the inverse of the conductivity's mean over directions, the mean free path is a mean too, and the plasma energy a root mean square.", "In our tests on 19 superconductors, which were without spin–orbit coupling, λ in PBEsol missed the value inferred from experiment by a factor of 1.4 on average.", "It's in PBEsol since we don't run r²SCAN's linear response with spin–orbit coupling.", "The remaining notes are on the crystal's structure and ground state.", "A real form can lie above another if it is made at high pressure or temperature. DFT can also misrank two forms, as r²SCAN puts rutile above anatase, and hcp Co above bcc."], "caution": "Some of these results are doubtful; see the notes after them.", "structure": {"origin_choice": 2, "cell": {"a": 5.361, "b": 9.902, "c": 18.062}, "sites": [["Ir", "16g", 0.125, 0.125, 0.2563], ["In", "16f", 0.125, 0.2793, 0.125], ["In", "16g", 0.125, 0.125, 0.5389]], "relaxed_in": "r²SCAN", "starting_structure": "a calculated one from the Materials Project"}, "values": {"resistivity_300K_microohm_cm": 53, "resistivity_by_axis_300K_microohm_cm": {"a": 40, "b": 61, "c": 65}, "resistivity_rise_300K_percent_per_K": 0.34, "resistivity_77K_microohm_cm": 11, "resistivity_of_8nm_wire_along_best_of_three_axes_300K_microohm_cm": 53, "current_weighted_mean_free_path_300K_nm": 3.3, "drude_lifetime_300K_fs": 6.5, "electronic_thermal_conductivity_by_wiedemann_franz_300K_W_per_m_K": 14, "plasma_energy_eV": 3.8, "plasma_energy_by_axis_eV": {"a": 4.3, "b": 3.5, "c": 3.4}, "root_mean_square_fermi_speed_1e6_m_per_s": 0.43, "states_of_both_spins_at_fermi_level_per_eV_per_atom": 0.57, "electron_phonon_coupling_lambda": 0.66, "transport_electron_phonon_coupling": 0.66, "phonon_energy_below_which_half_of_the_transport_coupling_lies_meV": 9.0, "phonon_energy_below_which_half_of_the_resistivity_at_77K_lies_meV": 8.6}, "ground_state": {"method": "r²SCAN", "program": "dft", "energy_above_hull_meV_per_atom": 29, "magnetic_order": "none"}, "notes_on_the_results": {"notes": ["A separate calculation in r²SCAN, without spin–orbit coupling, found an imaginary harmonic phonon, of 2.8i meV. So the crystal may distort, or its softest phonons may depend much on the method or the meshes, and these values may be well off.", "The values aren't for the structure given, but for the one to which it relaxes again in PBEsol without spin–orbit coupling, where its volume is 1.8% smaller.", "In μΩ cm, the resistivity is 1207 times the transport coupling, λ_tr, over the square of the plasma energy in eV, times 0.99 for how fully 300 K excites the phonons, and times 0.95 for the rest: the current favours the states that scatter least, and the bands change within kT of the Fermi level. The rise with temperature and the value at 77 K are by Ziman's formula, which at 77 K lay 10 to 80% above the full Boltzmann equation in our tests.", "The wire is a square one along a, the best of three directions at right angles, whose walls scatter every electron diffusely. Wires in other directions may differ: in our two tests on cubic metals, they gave up to 7% more in NiAl, and about twice as much in ReO₃.", "The mean free path isn't scaled to the converged plasma energy, and its convergence with the mesh for the Fermi surface wasn't checked. With an eighth of the points on the mesh for the Fermi surface, the resistivity comes out 1% lower, and the wire's differs by 1%. The full mesh's density of states is within 3% of the converged one. The phonons' own mesh wasn't refined. The phonons were calculated directly at none of the wavevectors that would double the primitive cell, so an instability there could be missed.", "The remaining notes are on the crystal's structure and ground state.", "The crystal lies 29 meV per atom above another structure of this formula, one from Alexandria in space group Fm-3m."]}, "run_times": {"this_property": ["PBEsol single point, 2 runs (12 atoms): 5 s (48 k-points) and 19 s (384 k-points) on 4 vCPUs (Intel Xeon).", "PBEsol relaxation (12 atoms, 160 k-points, 6 steps): 14 s on 16 vCPUs (Intel Xeon).", "PBEsol+SOC DFPT electron–phonon coupling with its ground state, Boltzmann resistivity and Eliashberg equations (12 atoms, 243 k-points, 9-point q-mesh, 4,608-point fine k- and q-mesh): 10 h on 60 vCPUs (Intel Xeon).", "Together these used 619 vCPU-hours."]}}